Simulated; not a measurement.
{"fragment": "Mo(NH3)", "formula": "MoH3N", "face": "β-Mo₂N(001)", "about": "Part of a network of reactions for the thermal atomic layer deposition of Mo2N on itself. The slab was cut from the crystal at rev-vdW-DF2's lattice (a = 4.244, c = 7.987 Å), and is 10.3 Å thick, with its lowest 67% of atoms held and Mo and N outermost. In rev-vdW-DF2 it had the lowest surface energy of 12 endings with the film's own formula, of 8 low-index faces that aren't polar, each in its smallest cell. In rev-vdW-DF2's tests of this slab with Cl, CO and an adatom, a finer k-mesh than the energies' moved an energy of adsorption by up to 0.03 eV (1.3%), a wider cell (where the site was the same) by 0.01 eV (0.4%), and more held layers by 0.01 eV (0.6%), where the percentages are of those energies' mean size. In rev-vdW-DF2 3.5% of the bulk crystal's phonon modes are imaginary, down to 125i cm⁻¹, so it may distort, though this slab didn't. By that functional's static energies this ending would take up more N wherever the film is stable, so a lone fragment here binds to a face that would probably be partly covered. Vibrations are taken on a rigid slab, so by the reduced mass the stretch of a bond to one of its N, other than H's, can be a quarter or more too low. The film is taken to be this form of the crystal, though it may grow in another, or be amorphous.", "method": "Plane-wave PAW DFT. rev-vdW-DF2 made the structures and vibrations, from starts that learned potentials proposed, and r²SCAN+rVV10, optB88-vdW and RPBE are single points on those structures. optB88-vdW is close kin to rev-vdW-DF2, so their agreement shows little, and RPBE has no dispersion, so it binds large fragments too weakly. A star marks what is adsorbed. Each fragment is alone in its cell on a clean face, where a film that grows is crowded and rough. Energies are electronic, with no zero-point energy unless they say so. The slab is Mo72N36, with its lowest 72 atoms held, in a cell of 1.08 nm² by 27.5 Å, with a dipole correction. Its k-mesh is 2×2 shifted for structures and 3×3 shifted for energies, which are extrapolated from a Gaussian smearing of 0.2 eV. Each energy had a search for lower electronic states. rev-vdW-DF2's also tested for a magnet, and the other methods have spin only where it found one. Free molecules and solids were relaxed in rev-vdW-DF2 too, in cells and meshes of their own, and each method has one cutoff for them and the slab. Atoms count as bonded within 1.22 times the sum of their covalent radii plus 0.1 Å, and hollows of different stacking aren't told apart. Wavenumbers are with the slab held still, so by the reduced mass the stretch of a bond to one of its atoms is too low, by up to about half where that atom is much the lighter.", "search": "The learned potential PET-MAD relaxed 40 starts, which were made by docking it at random sites. It then tried 16 changes to the lowest. Another learned potential relaxed 96 more starts. DFT relaxed 5 of the proposed structures.", "known_errors": ["Against 9 binding energies of H, O and small molecules on Ru, Rh and Ir, derived from measurements, the mean absolute error was 0.33 eV (29% of the mean size) in rev-vdW-DF2, 0.49 (43%) in r²SCAN+rVV10, 0.33 (29%) in optB88-vdW and 0.29 (25%) in RPBE. In rev-vdW-DF2, all of them were too strong. RPBE's error is mostly that of NH₃ and two alkanes, which it binds too weakly or not at all. In rev-vdW-DF2, 7 differences between them of over 0.2 eV (0.61 on average) were 25% off, and 100% had the right sign. So rev-vdW-DF2 missed our pass mark (0.2 eV and 25%, with differences under 50% off and 85% right in sign). Trends between faces are barely tested. No measured case had a halogen, a precursor or a large ligand, or was on Mo or a compound.", "In all 26 whole reactions that were checked against tabulated enthalpies (of metal halides, carbonyls and RuO₄), all four methods put the way from the gaseous precursor to the film too far uphill, by a mean 1.6 to 1.9 eV a molecule (47% to 57% of the mean size). Their spread doesn't show this error, and how it's shared among the steps is unknown.", "A random 75 early fragments were searched again, about three times as hard and from another seed. In rev-vdW-DF2 that found a state over 0.1 eV lower (3% of a mean formation energy) in 6 of them, by at most 0.8 eV. The larger ones among them had had about 50 to 65 starts on PET-MAD, where later ones have 112."], "formation_energy_eV": {"reaction": "Mo(solid) + NH3(g) → Mo(NH3)*", "rev-vdW-DF2": 0.62, "r²SCAN+rVV10": 0.7, "optB88-vdW": 0.57, "RPBE": 1.12, "range": "0.55 eV, 73% of their mean size (0.13 eV without RPBE)", "signs": "agree"}, "in_rev-vdW-DF2": {"bonded": "Mo to 5 Mo", "bonds_to_the_slab_Å": {"Mo1–Mo(s)": [2.53, 2.53, 2.54, 2.58, 3.23]}, "own_bonds_Å": {"Mo1–N2": 2.24, "N2–H3": 1.02, "N2–H4": 1.02, "N2–H5": 1.02}, "bader_charge_e": 0.2, "bader_charges_e": {"Mo1": 0.12, "N2": -1.08, "H3": 0.39, "H4": 0.38, "H5": 0.39}, "work_function_eV": {"clean": 4.15, "with_it": 2.9}, "d_band_centre_of_the_bonded_atoms_when_clean_eV": -0.33, "largest_move_of_a_slab_atom_Å": 0.11, "wavenumbers_cm-1": "29 40 55 128 138 161 371 519 527 1150 1584 1586 3322 3432 3433", "structure_Å": "Mo1 0.00 0.00 1.18; N2 -0.07 -0.05 3.42; H3 0.25 -0.97 3.77; H4 0.53 0.67 3.84; H5 -1.03 0.09 3.75; Mo(s) 0.02 0.02 -2.05; Mo(s) -1.49 -1.48 -0.24; Mo(s) 1.53 1.51 -0.24; Mo(s) -1.46 1.52 -0.23; Mo(s) 1.50 -1.48 -0.23"}, "run_times": ["a search for a fragment's poses with the learned potential PET-MAD (113 atoms): 372 s on 16 vCPUs (AMD EPYC).", "relaxations with a learned potential, and not DFT (113 atoms): 12 s on one shared H100.", "rev-vdW-DF2 relaxation of a slab, 6 runs (108 to 113 atoms): 56 to 642 s each on 16 vCPUs (AMD EPYC, Intel Xeon).", "rev-vdW-DF2 single point on a slab, with a search for lower electronic states, 3 runs (108 to 113 atoms): 31 to 1,487 s each on 16 vCPUs (AMD EPYC, Intel Xeon).", "r²SCAN+rVV10 single point on a slab, with a search for lower electronic states, 2 runs (108 to 113 atoms): 202 to 227 s each on 16 vCPUs (AMD EPYC).", "optB88-vdW single point on a slab, with a search for lower electronic states, 2 runs (108 to 113 atoms): 83 to 95 s each on 16 vCPUs (AMD EPYC, Intel Xeon).", "RPBE single point on a slab, with a search for lower electronic states, 2 runs (108 to 113 atoms): 57 to 122 s each on 16 vCPUs (Intel Xeon).", "rev-vdW-DF2 force constants of an adsorbate by finite differences in the DFT code (113 atoms): 784 s on 16 vCPUs (Intel Xeon)."]}